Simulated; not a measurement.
{"formula": "TaFeB3", "space_group": "Cmcm", "property": "magnetic ground state among collinear orders", "method": {"name": "r²SCAN", "program": "dft", "known_error": "On metals of V to Ni other than oxides and halides in our tests, it told rightly whether a magnet has a net moment or is an antiferromagnet in 82 of 96, made strong magnets' net moments 14% too large on average, and gave moments to 13 of 22 that have no magnetic order. Its competing phases and elements may have used one too. Put on one zero, their energies agreed within 0.13 meV per atom in nine of ten, but about one magnetic run in fifty ended in another state."}, "notes": ["The moments are spins alone, and a site's is that within a sphere whose radius is about 0.4 of its atom's shortest bond.", "The values with spin–orbit coupling rest on a further run, with no atom moved and the spins started along c. All the others leave it out.", "r²SCAN puts the magnetic metals Cr, Fe and Co too low in energy beside many of their compounds, so one that has been made can seem unstable, most of all where that element is among its competing phases.", "r²SCAN can give a metal moments that are too large, or that the real one lacks, and can choose the wrong order."], "caution": "Some of these results are doubtful; see the notes after them.", "structure": {"cell": {"a": 3.223, "b": 17.946, "c": 3.025}, "sites": [["Ta", "4c", 0, 0.0758, 0.25], ["Fe", "4c", 0, 0.7962, 0.25], ["B", "4c", 0, 0.3721, 0.25], ["B", "4c", 0, 0.4744, 0.25], ["B", "4c", 0, 0.6807, 0.25]], "relaxed_in": "r²SCAN", "starting_structure": "a calculated one from the Open Quantum Materials Database"}, "values": {"magnetic_order": "antiferromagnetic", "kind_of_order_is_decided_in_this_method": true, "net_moment_μB_per_formula_unit": 0.0, "site_moments_μB": {"Fe": [1.7, -1.7]}, "with_spin_orbit": {"sizes_of_spin_moments_μB": {"Fe": 1.7}}, "without_it_on_the_same_k_points": {"sizes_of_spin_moments_μB": {"Fe": 1.7}}, "list_of_orders": [{"order": "the ground state's order (spins opposed in half of the Fe–Fe pairs at 2.74 Å, none at 3.02 Å and none at 7.45 Å)", "energy_meV_per_magnetic_atom": -55}, {"order": "spins opposed in half of the Fe–Fe pairs at 2.74 Å, none at 3.02 Å and all at 7.45 Å", "energy_meV_per_magnetic_atom": -51}, {"order": "spins opposed in all of the Fe–Fe pairs at 2.74 Å, none at 3.02 Å and none at 7.45 Å", "energy_meV_per_magnetic_atom": -37}, {"order": "spins opposed in all of the Fe–Fe pairs at 2.74 Å, none at 3.02 Å and all at 7.45 Å", "energy_meV_per_magnetic_atom": -9.8}, {"order": "parallel spins (1.1 μB on Fe)", "energy_meV_per_magnetic_atom": 0}]}, "ground_state": {"method": "r²SCAN", "program": "dft", "energy_above_hull_meV_per_atom": 37}, "notes_on_the_results": {"notes": ["By their coarse meshes of k-points, the list's energies can be several meV off.", "Spins are opposed in half of the Fe–Fe pairs at 2.76 Å and in none at 3.02 Å. The spins form (110) layers 1.3 to 1.9 Å apart, two up and two down.", "This is the lowest state found from 15 collinear starts. The list's distances and energies, per Fe, are from rougher runs with fewer k-points, on the structure relaxed from parallel spins. With the two compared states relaxed and with the full k-points, this state lies 61 meV per Fe below parallel spins. The list leaves out further states, from +16.3 up.", "In its magnetic order, a distortion shifts atoms by up to 0.01 Å, which is averaged out in the structure that is given."]}}